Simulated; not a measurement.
{"formula": "C11H16Cl2N2O2Zn", "space_group": "P-1", "property": "electric field gradients and quadrupole couplings", "method": {"name": "r²SCAN+rVV10", "program": "dft", "known_error": "In our tests on 74 crystals, 83 quadrupole couplings of various elements lay typically 10% from the measured ones, and within 25% four times in five, though small ones can be far off."}, "notes": ["The gradients are for atoms at rest. Vzz is the tensor's principal value of largest size. A coupling is the size of eQVzz/h, for the isotope's tabulated quadrupole moment Q (Stone, IAEA, INDC(NDS)-0833, 2021). A site's number counts its element's sites in the structure's order.", "Our tests had no ²H, and no ¹⁴N in a molecule. Where water or a CH₃, NH₃ or NH₄ group turns, a measured coupling is an average, and can be far smaller.", "The remaining notes are on the crystal's structure and ground state.", "In a crystal of molecules, the gap in r²SCAN+rVV10 was typically 35 to 45% narrower than by G₀W₀ in our tests."], "caution": "Some of these results are doubtful; see the notes after them.", "values": {"sites": {"N1": {"Vzz_1e21_V_per_m2": -4.46, "asymmetry": 0.78, "isotope": "14N", "quadrupole_coupling_size_MHz": 2.21, "highest_NQR_line_MHz": 2.08}, "N2": {"Vzz_1e21_V_per_m2": -2.31, "asymmetry": 0.84, "isotope": "14N", "quadrupole_coupling_size_MHz": 1.14, "highest_NQR_line_MHz": 1.1}, "H1": {"Vzz_1e21_V_per_m2": 2.69, "asymmetry": 0.04, "isotope": "2H", "quadrupole_coupling_size_MHz": 0.186, "highest_NQR_line_MHz": 0.141}, "H2": {"Vzz_1e21_V_per_m2": 2.8, "asymmetry": 0.05, "isotope": "2H", "quadrupole_coupling_size_MHz": 0.194, "highest_NQR_line_MHz": 0.147}, "H3": {"Vzz_1e21_V_per_m2": 2.78, "asymmetry": 0.06, "isotope": "2H", "quadrupole_coupling_size_MHz": 0.192, "highest_NQR_line_MHz": 0.147}, "H4": {"Vzz_1e21_V_per_m2": 2.6, "asymmetry": 0.06, "isotope": "2H", "quadrupole_coupling_size_MHz": 0.18, "highest_NQR_line_MHz": 0.137}, "H5": {"Vzz_1e21_V_per_m2": 4.0, "asymmetry": 0.16, "isotope": "2H", "quadrupole_coupling_size_MHz": 0.276, "highest_NQR_line_MHz": 0.218}, "H6": {"Vzz_1e21_V_per_m2": 2.59, "asymmetry": 0.06, "isotope": "2H", "quadrupole_coupling_size_MHz": 0.179, "highest_NQR_line_MHz": 0.137}, "H7": {"Vzz_1e21_V_per_m2": 2.93, "asymmetry": 0.08, "isotope": "2H", "quadrupole_coupling_size_MHz": 0.203, "highest_NQR_line_MHz": 0.156}, "H8": {"Vzz_1e21_V_per_m2": 2.62, "asymmetry": 0.09, "isotope": "2H", "quadrupole_coupling_size_MHz": 0.181, "highest_NQR_line_MHz": 0.14}, "H9": {"Vzz_1e21_V_per_m2": 2.19, "asymmetry": 0.05, "isotope": "2H", "quadrupole_coupling_size_MHz": 0.151, "highest_NQR_line_MHz": 0.115}, "H10": {"Vzz_1e21_V_per_m2": 2.56, "asymmetry": 0.07, "isotope": "2H", "quadrupole_coupling_size_MHz": 0.177, "highest_NQR_line_MHz": 0.136}, "H11": {"Vzz_1e21_V_per_m2": 2.86, "asymmetry": 0.08, "isotope": "2H", "quadrupole_coupling_size_MHz": 0.198, "highest_NQR_line_MHz": 0.153}, "H12": {"Vzz_1e21_V_per_m2": 2.56, "asymmetry": 0.08, "isotope": "2H", "quadrupole_coupling_size_MHz": 0.177, "highest_NQR_line_MHz": 0.136}, "H13": {"Vzz_1e21_V_per_m2": 2.64, "asymmetry": 0.06, "isotope": "2H", "quadrupole_coupling_size_MHz": 0.182, "highest_NQR_line_MHz": 0.139}, "H14": {"Vzz_1e21_V_per_m2": 2.65, "asymmetry": 0.07, "isotope": "2H", "quadrupole_coupling_size_MHz": 0.183, "highest_NQR_line_MHz": 0.141}, "H15": {"Vzz_1e21_V_per_m2": 2.88, "asymmetry": 0.07, "isotope": "2H", "quadrupole_coupling_size_MHz": 0.199, "highest_NQR_line_MHz": 0.153}, "H16": {"Vzz_1e21_V_per_m2": 2.68, "asymmetry": 0.09, "isotope": "2H", "quadrupole_coupling_size_MHz": 0.185, "highest_NQR_line_MHz": 0.143}, "Zn": {"Vzz_1e21_V_per_m2": -3.46, "asymmetry": 0.5, "isotope": "67Zn", "quadrupole_coupling_size_MHz": 10.2, "highest_NQR_line_MHz": 2.93}, "C1": {"Vzz_1e21_V_per_m2": 2.43, "asymmetry": 0.36}, "C2": {"Vzz_1e21_V_per_m2": 3.7, "asymmetry": 0.31}, "C3": {"Vzz_1e21_V_per_m2": 3.56, "asymmetry": 0.09}, "C4": {"Vzz_1e21_V_per_m2": 1.85, "asymmetry": 0.51}, "C5": {"Vzz_1e21_V_per_m2": 3.8, "asymmetry": 0.3}, "C6": {"Vzz_1e21_V_per_m2": 3.97, "asymmetry": 0.11}, "C7": {"Vzz_1e21_V_per_m2": 3.93, "asymmetry": 0.39}, "C8": {"Vzz_1e21_V_per_m2": 2.17, "asymmetry": 0.11}, "C9": {"Vzz_1e21_V_per_m2": -3.13, "asymmetry": 0.75}, "C10": {"Vzz_1e21_V_per_m2": 1.18, "asymmetry": 0.78}, "C11": {"Vzz_1e21_V_per_m2": 3.26, "asymmetry": 0.35}, "O1": {"Vzz_1e21_V_per_m2": -17.7, "asymmetry": 0.81, "isotope": "17O", "quadrupole_coupling_size_MHz": 11.0, "highest_NQR_line_MHz": 2.99}, "O2": {"Vzz_1e21_V_per_m2": 13.1, "asymmetry": 0.36, "isotope": "17O", "quadrupole_coupling_size_MHz": 8.09, "highest_NQR_line_MHz": 2.37}, "Cl1": {"Vzz_1e21_V_per_m2": 11.7, "asymmetry": 0.17, "Vzz_axis": "towards a neighbouring Zn", "isotope": "35Cl", "quadrupole_coupling_size_MHz": 23.1, "highest_NQR_line_MHz": 11.6}, "Cl2": {"Vzz_1e21_V_per_m2": 10.1, "asymmetry": 0.12, "Vzz_axis": "towards a neighbouring Zn", "isotope": "35Cl", "quadrupole_coupling_size_MHz": 20.0, "highest_NQR_line_MHz": 10.0}}}, "structure": {"cell": {"a": 7.26, "b": 8.237, "c": 11.378, "alpha": 89.73, "beta": 93.17, "gamma": 108.71}, "sites": [["N", "2i", 0.1431, 0.3345, 0.3088], ["N", "2i", 0.1968, 0.7146, 0.8696], ["H", "2i", 0.0687, 0.8514, 0.6047], ["H", "2i", 0.031, 0.1247, 0.6038], ["H", "2i", 0.0631, 0.6358, 0.8943], ["H", "2i", 0.127, 0.6621, 0.634], ["H", "2i", 0.1036, 0.7033, 0.1467], ["H", "2i", 0.1089, 0.9257, 0.8202], ["H", "2i", 0.1194, 0.3787, 0.7305], ["H", "2i", 0.1422, 0.5277, 0.4206], ["H", "2i", 0.2712, 0.6395, 0.8321], ["H", "2i", 0.2558, 0.8979, 0.0055], ["H", "2i", 0.2862, 0.0582, 0.4884], ["H", "2i", 0.3233, 0.9161, 0.7573], ["H", "2i", 0.361, 0.5676, 0.0364], ["H", "2i", 0.4328, 0.7407, 0.139], ["H", "2i", 0.3753, 0.7537, 0.4867], ["H", "2i", 0.4641, 0.8662, 0.9461], ["Zn", "2i", 0.2832, 0.2325, 0.2004], ["C", "2i", 0.0607, 0.7521, 0.6703], ["C", "2i", 0.1763, 0.8405, 0.7796], ["C", "2i", 0.1816, 0.2075, 0.6095], ["C", "2i", 0.2301, 0.3513, 0.6813], ["C", "2i", 0.2301, 0.4763, 0.3651], ["C", "2i", 0.3181, 0.8022, 0.9751], ["C", "2i", 0.3226, 0.6754, 0.0704], ["C", "2i", 0.3231, 0.1681, 0.5474], ["C", "2i", 0.4231, 0.4639, 0.696], ["C", "2i", 0.4317, 0.5771, 0.3667], ["C", "2i", 0.5126, 0.2752, 0.5604], ["O", "2i", 0.1355, 0.6059, 0.117], ["O", "2i", 0.4595, 0.5981, 0.7654], ["Cl", "2i", 0.1944, 0.227, 0.0089], ["Cl", "2i", 0.2802, 0.9707, 0.2588]], "relaxed_in": "r²SCAN+rVV10", "starting_structure": "a measured one from the Crystallography Open Database"}, "ground_state": {"method": "r²SCAN+rVV10", "program": "dft", "energy_above_hull_meV_per_atom": 166, "magnetic_order": "none"}, "notes_on_the_results": {"notes": ["By Löwdin's projections, Cl1's p orbital along the axis of Vzz holds 1.80 electrons, and the two across it 1.95 each on average; Cl2's p orbital along the axis of Vzz holds 1.81 electrons, and the two across it 1.94 each on average. These counts move charge from anions to cations, so they compare only between sites with like neighbours, and to about 0.03 electron. In our tests an imbalance of under 0.2 electron followed the gradient poorly.", "Where the asymmetry is near 1, Vzz's sign and axis say little.", "The remaining notes are on the crystal's structure and ground state.", "Its volume ends 6% smaller than in the measured structure from which it began. The calculation leaves out thermal and zero-point expansion."]}, "run_times": {"this_property": ["r²SCAN+rVV10 single point with electric field gradients (68 atoms, 75 k-points): 56 s on 16 vCPUs (Intel Xeon).", "r²SCAN+rVV10 single point (68 atoms, 75 k-points): 84 s on 16 vCPUs (Intel Xeon).", "Together these used 37 vCPU-minutes."]}}